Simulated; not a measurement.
{"formula": "C7H5BrCl2O2", "space_group": "P-1", "property": "electric field gradients and quadrupole couplings", "method": {"name": "r²SCAN+rVV10", "program": "dft", "known_error": "In our tests on 74 crystals, 83 quadrupole couplings of various elements lay typically 10% from the measured ones, and within 25% four times in five, though small ones can be far off."}, "notes": ["The gradients are for atoms at rest. Vzz is the tensor's principal value of largest size. A coupling is the size of eQVzz/h, for the isotope's tabulated quadrupole moment Q (Stone, IAEA, INDC(NDS)-0833, 2021). A site's number counts its element's sites in the structure's order.", "Our tests had no ²H. Where water or a CH₃, NH₃ or NH₄ group turns, a measured coupling is an average, and can be far smaller.", "The remaining notes are on the crystal's structure and ground state.", "In a crystal of molecules, the gap in r²SCAN+rVV10 was typically 35 to 45% narrower than by G₀W₀ in our tests."], "caution": "Some of these results are doubtful; see the notes after them.", "values": {"sites": {"C1": {"Vzz_1e21_V_per_m2": 3.23, "asymmetry": 0.66}, "C2": {"Vzz_1e21_V_per_m2": -2.52, "asymmetry": 0.46}, "C3": {"Vzz_1e21_V_per_m2": 4.79, "asymmetry": 0.09}, "C4": {"Vzz_1e21_V_per_m2": 1.38, "asymmetry": 0.46}, "C5": {"Vzz_1e21_V_per_m2": -2.28, "asymmetry": 0.73}, "C6": {"Vzz_1e21_V_per_m2": 3.13, "asymmetry": 0.43}, "C7": {"Vzz_1e21_V_per_m2": -2.56, "asymmetry": 0.69}, "C8": {"Vzz_1e21_V_per_m2": 4.82, "asymmetry": 0.07}, "C9": {"Vzz_1e21_V_per_m2": 1.45, "asymmetry": 0.34}, "C10": {"Vzz_1e21_V_per_m2": 2.73, "asymmetry": 0.61}, "C11": {"Vzz_1e21_V_per_m2": 2.96, "asymmetry": 0.49}, "C12": {"Vzz_1e21_V_per_m2": 3.3, "asymmetry": 0.61}, "C13": {"Vzz_1e21_V_per_m2": 2.86, "asymmetry": 0.52}, "C14": {"Vzz_1e21_V_per_m2": -2.23, "asymmetry": 0.54}, "H1": {"Vzz_1e21_V_per_m2": 2.76, "asymmetry": 0.1, "isotope": "2H", "quadrupole_coupling_size_MHz": 0.191, "highest_NQR_line_MHz": 0.148}, "H2": {"Vzz_1e21_V_per_m2": 2.68, "asymmetry": 0.09, "isotope": "2H", "quadrupole_coupling_size_MHz": 0.185, "highest_NQR_line_MHz": 0.143}, "H3": {"Vzz_1e21_V_per_m2": 2.69, "asymmetry": 0.08, "isotope": "2H", "quadrupole_coupling_size_MHz": 0.186, "highest_NQR_line_MHz": 0.143}, "H4": {"Vzz_1e21_V_per_m2": 2.87, "asymmetry": 0.1, "isotope": "2H", "quadrupole_coupling_size_MHz": 0.198, "highest_NQR_line_MHz": 0.154}, "H5": {"Vzz_1e21_V_per_m2": 2.9, "asymmetry": 0.1, "isotope": "2H", "quadrupole_coupling_size_MHz": 0.201, "highest_NQR_line_MHz": 0.155}, "H6": {"Vzz_1e21_V_per_m2": 3.7, "asymmetry": 0.14, "isotope": "2H", "quadrupole_coupling_size_MHz": 0.256, "highest_NQR_line_MHz": 0.201}, "H7": {"Vzz_1e21_V_per_m2": 2.74, "asymmetry": 0.09, "isotope": "2H", "quadrupole_coupling_size_MHz": 0.189, "highest_NQR_line_MHz": 0.146}, "H8": {"Vzz_1e21_V_per_m2": 2.8, "asymmetry": 0.11, "isotope": "2H", "quadrupole_coupling_size_MHz": 0.193, "highest_NQR_line_MHz": 0.15}, "H9": {"Vzz_1e21_V_per_m2": 2.67, "asymmetry": 0.09, "isotope": "2H", "quadrupole_coupling_size_MHz": 0.184, "highest_NQR_line_MHz": 0.142}, "H10": {"Vzz_1e21_V_per_m2": 3.79, "asymmetry": 0.12, "isotope": "2H", "quadrupole_coupling_size_MHz": 0.262, "highest_NQR_line_MHz": 0.204}, "O1": {"Vzz_1e21_V_per_m2": 17.6, "asymmetry": 0.7, "isotope": "17O", "quadrupole_coupling_size_MHz": 10.9, "highest_NQR_line_MHz": 3.03}, "O2": {"Vzz_1e21_V_per_m2": 17.4, "asymmetry": 0.78, "isotope": "17O", "quadrupole_coupling_size_MHz": 10.8, "highest_NQR_line_MHz": 2.95}, "O3": {"Vzz_1e21_V_per_m2": 15.7, "asymmetry": 0.82, "isotope": "17O", "quadrupole_coupling_size_MHz": 9.71, "highest_NQR_line_MHz": 2.65}, "O4": {"Vzz_1e21_V_per_m2": 15.6, "asymmetry": 0.73, "isotope": "17O", "quadrupole_coupling_size_MHz": 9.69, "highest_NQR_line_MHz": 2.68}, "Br1": {"Vzz_1e21_V_per_m2": 80.2, "asymmetry": 0.15, "isotope": "79Br", "quadrupole_coupling_size_MHz": 599, "highest_NQR_line_MHz": 300}, "Br2": {"Vzz_1e21_V_per_m2": 78.8, "asymmetry": 0.17, "isotope": "79Br", "quadrupole_coupling_size_MHz": 588, "highest_NQR_line_MHz": 296}, "Cl1": {"Vzz_1e21_V_per_m2": 35.4, "asymmetry": 0.07, "Vzz_axis": "towards a neighbouring C", "isotope": "35Cl", "quadrupole_coupling_size_MHz": 69.9, "highest_NQR_line_MHz": 35.0}, "Cl2": {"Vzz_1e21_V_per_m2": 36.8, "asymmetry": 0.15, "Vzz_axis": "towards a neighbouring C", "isotope": "35Cl", "quadrupole_coupling_size_MHz": 72.8, "highest_NQR_line_MHz": 36.5}, "Cl3": {"Vzz_1e21_V_per_m2": 36.5, "asymmetry": 0.18, "Vzz_axis": "towards a neighbouring C", "isotope": "35Cl", "quadrupole_coupling_size_MHz": 72.1, "highest_NQR_line_MHz": 36.2}, "Cl4": {"Vzz_1e21_V_per_m2": 35.4, "asymmetry": 0.06, "Vzz_axis": "towards a neighbouring C", "isotope": "35Cl", "quadrupole_coupling_size_MHz": 70.0, "highest_NQR_line_MHz": 35.0}}}, "structure": {"cell": {"a": 8.041, "b": 9.134, "c": 12.02, "alpha": 85.77, "beta": 75.38, "gamma": 80.21}, "sites": [["C", "2i", 0.0052, 0.473, 0.2714], ["C", "2i", 0.0154, 0.2985, 0.4308], ["C", "2i", 0.0199, 0.9456, 0.2372], ["C", "2i", 0.0682, 0.634, 0.6525], ["C", "2i", 0.1631, 0.5147, 0.2733], ["C", "2i", 0.1746, 0.3394, 0.4346], ["C", "2i", 0.1886, 0.9697, 0.0466], ["C", "2i", 0.2041, 0.8519, 0.4974], ["C", "2i", 0.2258, 0.1061, 0.0687], ["C", "2i", 0.2472, 0.4446, 0.3561], ["C", "2i", 0.2619, 0.9091, 0.938], ["C", "2i", 0.3362, 0.1796, 0.9838], ["C", "2i", 0.3723, 0.9847, 0.8543], ["C", "2i", 0.4143, 0.1206, 0.8759], ["H", "2i", 0.0558, 0.1348, 0.7123], ["H", "2i", 0.0628, 0.9466, 0.7649], ["H", "2i", 0.1284, 0.9555, 0.2741], ["H", "2i", 0.1904, 0.663, 0.6586], ["H", "2i", 0.1701, 0.1571, 0.1509], ["H", "2i", 0.16, 0.6679, 0.1543], ["H", "2i", 0.1864, 0.9058, 0.5786], ["H", "2i", 0.2336, 0.9317, 0.4265], ["H", "2i", 0.3109, 0.7586, 0.4879], ["H", "2i", 0.448, 0.7243, 0.182], ["O", "2i", 0.0465, 0.8046, 0.4904], ["O", "2i", 0.0834, 0.8892, 0.1242], ["O", "2i", 0.2384, 0.6165, 0.1997], ["O", "2i", 0.473, 0.8153, 0.2073], ["Br", "2i", 0.4628, 0.4972, 0.356], ["Br", "2i", 0.4749, 0.9063, 0.7081], ["Cl", "2i", 0.1011, 0.4384, 0.8294], ["Cl", "2i", 0.2127, 0.7406, 0.9122], ["Cl", "2i", 0.2796, 0.2549, 0.5365], ["Cl", "2i", 0.3801, 0.3504, 0.012]], "relaxed_in": "r²SCAN+rVV10", "starting_structure": "a measured one from the Crystallography Open Database"}, "ground_state": {"method": "r²SCAN+rVV10", "program": "dft", "energy_above_hull_meV_per_atom": 275, "magnetic_order": "none"}, "notes_on_the_results": {"notes": ["By Löwdin's projections, Cl2's p orbital along the axis of Vzz holds 1.25 electrons, and the two across it 1.93 each on average; Cl3's p orbital along the axis of Vzz holds 1.26 electrons, and the two across it 1.93 each on average; Cl4's p orbital along the axis of Vzz holds 1.27 electrons, and the two across it 1.93 each on average. These counts move charge from anions to cations, so they compare only between sites with like neighbours, and to about 0.03 electron. In our tests such counts followed large changes of a gradient, but not always those of about 10%.", "Where the asymmetry is near 1, Vzz's sign and axis say little."]}, "run_times": {"this_property": ["r²SCAN+rVV10 single point with electric field gradients (68 atoms, 60 k-points): 44 s on 16 vCPUs (Intel Xeon).", "r²SCAN+rVV10 single point (68 atoms, 60 k-points): 42 s on 16 vCPUs (AMD EPYC).", "Together these used 23 vCPU-minutes."]}}